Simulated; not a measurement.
{"title": "A matched pair for the selective deposition of Mo: MoO₂Cl₂, with no inhibitor, on W₂N(001) and on HfO₂", "precursor": "MoO₂Cl₂ [dichlorodioxomolybdenum]", "co-reactant": "H₂ [hydrogen]", "series": ["Selective deposition: MoO₂Cl₂ [dichlorodioxomolybdenum], with no inhibitor, on two surfaces. The first is each member in turn, and the second is amorphous HfO₂ with 6.7 OH per nm²"], "method": "Plane-wave PAW DFT, on periodic slabs. Learned potentials quenched any glass and proposed the poses and paths, and r²SCAN+rVV10 refined the lowest, so it gives the structures, bond lengths and charges. The other functionals' energies are single points on those structures, with hybrids only where the slab has a gap. A lower pose or path may exist, and only a few sorts of first reaction were searched.", "known_errors": "Such calculations failed our test of whether they predict a measured selectivity. A kinetic rule, which we fixed beforehand, turned their energies into a call of growth on one surface, on the other, or with no selectivity. It was right for 22 of 50 published cases (44%), where always saying “no selectivity” is right for 25. Of the 25 selective cases it got 6 and had 3 backwards, and it called 9 of the other 25 selective. Where all the functionals agreed it was right for 19 of 38. On 24 further cases it got 11, as does that same guess. This tests the slabs, the energies and that rule together, and says nothing of any one energy's accuracy. The simpler comparisons of rates that are given here weren't tested themselves, and neither they nor the methods' agreement should be read as a forecast of whether or where a film grows. Each surface is one small, ideal patch, which is taken to stay as it is. A rate is that of the most reactive site that was found, however scarce, so a face with few such sites can seem as reactive as one with many. Steps, grain boundaries, dirt, later reactions, the precursor's decomposition in the gas and the growth of nuclei are left out, so a ratio of first steps' rates isn't a film's selectivity. This method's transition states missed our check against measurements: r²SCAN+rVV10 put 18 of 19, mostly of small molecules on silicon and metals, lower against the gas than experiments do, and was off by 0.38 eV on average (76% of their mean size, or 3.7 decades in a rate at 250 °C), and rev-vdW-DF2 by 0.30 eV (59%). A second check judged r²SCAN+rVV10's mean errors by pass marks that we fixed beforehand. Its measurements are mostly of small molecules, and its desorptions mostly of weakly bound ones, near 200 K. The 55 free-energy barriers to desorption from metals were 22% off, mostly too high, which passes, but is no better than guessing one value for all (rev-vdW-DF2 was 30% off, mostly too low, and misses). Without Au and Ag r²SCAN+rVV10's error is 32%, which would miss. The 31 on bare oxides and graphite were 18% off, which passes (rev-vdW-DF2 was 29% off, and misses). The 20 prefactors of desorption were 1.5 decades off, mostly too high, which only just passes, but is no better than guessing one value for all. The 16 free-energy barriers to a first reaction on metals were 26% off, mostly too low, which misses (rev-vdW-DF2 was 26% off, mostly too low, and misses). The 14 free-energy barriers to a layer's decomposition on metals were 51% off, mostly too high, which misses, and is no better than guessing one value for all (rev-vdW-DF2 was 50% off, and misses). The worst was four times too high, in a perfect layer that left its fragments no free site, and 3 more layers gave no value. The 10 chances that a precursor reacts at a collision were 4.2 decades off, too high in 8, which misses, and is no better than guessing one value for all (rev-vdW-DF2 was 4.0 decades off, too high in 8, and misses). About half of those references are our estimates from the dose that saturates a face, whereas the calculation is for its best site. The 12 chances that H₂ or CH₄ reacts at a collision with a metal were 1.6 decades off, too high in 12, which passes (rev-vdW-DF2 was 1.0 decades off, too high in 10, and passes). The 43 full layers' densities were 27% off, which misses. On metals the outcome was right for 42 of 43 molecules that react on heating, and 18 of 27 that leave whole, which misses. Another 5 of its slowest cases hadn't ended. No rate was checked for a precursor of Mo, Ru or Hf, on a native oxide, or for any precursor on a layer. The W₂N(001) slab isn't in its lowest form. The values here count from the slab as it was prepared, unless they say otherwise.", "definitions": "Energies are electronic ones, in eV, with no zero-point term. A binding energy, a top and a reaction energy count from the surface and the molecule apart, and are negative where they lie lower. A reaction's top is its highest saddle, or what stands in for one, and its products may lie higher still. Its barrier is that top above the whole molecule's bound state, as it's given. No barrier was searched between that state and the gas or a path's start, so the desorption barrier is taken as the binding's size. A reaction's values are those of the site where its path was followed, and its product may lie lower at another. A table of the fastest reaction's rates takes each method's own fastest at each temperature. A star marks what is bound to the surface, and ·H a molecule or ligand that has taken up a hydrogen.", "rates": {"about": "Rates are by transition-state theory, from each named method's energies on r²SCAN+rVV10's structures, with a value for each temperature. The spread is the range of the methods' logarithms. rev-vdW-DF2 and optB88-vdW are close kin, so their agreement shows little. Gases are ideal, with their translation, rigid rotation, symmetry number and spin. Calculated vibrations are r²SCAN+rVV10's harmonic ones, of the whole molecule and of the surface's light atoms that it engages. A small imaginary one counts as real, and any under 50 cm⁻¹ is raised to that. Estimated vibrations come from a rule of ours, which turns a gas's rigid motions into soft vibrations and is fitted to calculated ones, so their prefactors are only typical ones. On 919 calculated states, most of them outside that fit, it misses the free energy's thermal part by 12% on average (about 13-fold in a rate at 280 °C), and by far more with bulky ligands, so it's shifted to match a like calculated state where there is one. Where H₂ meets a precursor's fragment, the estimate for a top or an added product is instead the median of the like calculated ones, which misses those by 7% on average. Every site is taken to cover 0.2 nm², to match the calculated one, to ignore its neighbours and to trap each molecule that strikes it while it's empty. Desorption follows from that by detailed balance. “At once” marks a constant over kT/h, about 10¹³ s⁻¹, where this theory fails and no spread is given. A reaction's rate is how fast an unreacted site is converted for good, if that were its only reaction. A product can fall back until its by-product leaves, or until a further step uses it up, which is assumed to take a second. Only the time that a site spends unreacted is counted, so a rate can exceed that step's. An H atom that splits off an arriving molecule on a metal is assumed not to return. The rate includes the wait for a molecule, so it can't exceed the collisions, and methods that all reach that limit may still differ on the barrier. Tunnelling, other conformers and a weakly bound molecule's free gliding are left out, so the spread isn't the whole error. These are single steps on an ideal face, and not rates of growth.", "celsius": [250, 400, 550], "pressures_Pa": {"precursor": 10, "co-reactant": 100}}, "surfaces": {"W₂N(001)": {"is": "bare tetragonal W₂N(001), of the β-Mo₂N type", "note": "This ordered crystal is a model of the cubic phase, whose N atoms are disordered.", "work_function_eV": {"r²SCAN+rVV10": 3.89}}, "HfO₂": {"is": "amorphous HfO₂ with 6.7 OH per nm²", "note": "This is one patch of 1.2 nm² of one glass, whose sites differ from each other and from other patches'.", "slab's_band_edges_from_the_vacuum_eV": {"r²SCAN+rVV10": {"highest_filled": -5.69, "lowest_empty": -1.4}, "HSE06-D3(BJ)": {"highest_filled": -6.39, "lowest_empty": -1.07}}}}, "precursor_on_the_clean_surfaces": {"W₂N(001)": {"cell": "1.46 nm², 96 atoms before the gas, 3×3 k-points and 540 eV", "whole_molecule": {"held_by": "2 bonds between its O and the face's W and 2 bonds between its Cl and the face's W", "shortest_distances_Å": {"its O to the face's W": 1.94, "its Cl to the face's W": 2.45}, "its_most_stretched_bond": "Mo–Cl, by 12%", "bader_charge_of_the_bound_molecule_e": -1.81, "binding_energy_eV": {"r²SCAN+rVV10": -6.95, "rev-vdW-DF2": -6.04, "optB88-vdW": -6.03, "spread": "0.92 eV (13%)"}, "vibrations": "calculated", "desorption": {"log10_prefactor_per_second_at_400_C": 19.2, "log10_rate_constant_per_second": {"r²SCAN+rVV10": [-46.5, -31.9, -22.6], "rev-vdW-DF2": [-37.8, -25.1, -17.0], "optB88-vdW": [-37.7, -25.0, -17.0], "spread": [8.8, 6.9, 5.6]}}}, "fastest_reaction_by_r²SCAN+rVV10_at_400_C": {"equation": "MoO₂Cl₂ → MoO₂Cl* + Cl*", "doubts": ["Some of these results are doubtful; see the notes after them."], "sort": "scission of its Mo–Cl bond", "lengths_at_its_top_Å": {"Mo–Cl, parting": 3.32}, "bader_charge_of_the_gas's_atoms_at_its_end_e": -1.92, "barrier_eV": {"r²SCAN+rVV10": 0.45, "rev-vdW-DF2": 0.46, "optB88-vdW": 0.44, "spread": "0.02 eV (4%)"}, "reaction_energy_eV": {"r²SCAN+rVV10": -6.52, "rev-vdW-DF2": -5.62, "optB88-vdW": -5.62, "spread": "0.90 eV (14%)"}, "vibrations": "calculated", "log10_prefactor_per_second_at_400_C": 13.0, "notes_on_the_results": {"doubts": ["By r²SCAN+rVV10 at 400 °C its product mostly falls back, so its rate rests on the assumed further step, and would be higher if that is quicker, as when its parts move apart on the metal or one of them desorbs.", "Another proposed path, which might be lower, came to nothing in DFT.", "Its product is only a shoulder just past the saddle, and no settled form of it was found."]}}, "log10_rate_of_the_fastest_reaction_per_site_per_second": {"r²SCAN+rVV10": [-3.5, -2.6, -2.0], "rev-vdW-DF2": [-3.5, -2.6, -2.0], "optB88-vdW": [-3.4, -2.5, -1.9], "spread": [0.1, 0.1, 0.1]}}, "HfO₂": {"cell": "1.19 nm², 105 atoms before the gas, 1×1 k-points and 540 eV", "doubts": ["Some of these results are doubtful; see the notes after them."], "whole_molecule": {"held_by": "2 bonds between its Mo and the face's O, 1 bond between its O and the face's Hf, 1 hydrogen bond between its Cl and the face's H and 1 hydrogen bond between its O and the face's H", "shortest_distances_Å": {"its Mo to the face's O": 2.07, "its O to the face's Hf": 2.21, "its Cl to the face's H": 2.14}, "its_most_stretched_bond": "Mo–Cl, by 9%", "bader_charge_of_the_bound_molecule_e": -0.22, "binding_energy_eV": {"r²SCAN+rVV10": -1.92, "rev-vdW-DF2": -1.5, "optB88-vdW": -1.7, "HSE06-D3(BJ)": -1.88, "ωB97M-V": -1.86, "spread": "0.42 eV (22%)"}, "vibrations": "calculated", "desorption": {"log10_prefactor_per_second_at_400_C": 18.1, "log10_rate_constant_per_second": {"r²SCAN+rVV10": [0.8, 4.7, 7.1], "rev-vdW-DF2": [4.8, 7.8, 9.7], "optB88-vdW": [3.0, 6.4, 8.5], "HSE06-D3(BJ)": [1.3, 5.0, 7.4], "ωB97M-V": [1.4, 5.1, 7.5], "spread": [4.0, 3.1, 2.6]}}}, "fastest_reaction_by_r²SCAN+rVV10_at_400_C": {"equation": "O–H* + MoO₂Cl₂ → O–MoO₂Cl* + HCl", "doubts": ["Some of these results are doubtful; see the notes after them."], "sort": "exchange of its Cl with the face's O–H", "lengths_at_its_top_Å": {"O–H, parting": 1.37, "H–Cl, forming": 1.44, "Mo–O, forming": 1.89}, "barrier_eV": {"r²SCAN+rVV10": 0.59, "rev-vdW-DF2": 0.48, "optB88-vdW": 0.54, "HSE06-D3(BJ)": 0.46, "ωB97M-V": 0.71, "spread": "0.25 eV (42%)"}, "reaction_energy_with_the_by_product_in_the_gas_eV": {"r²SCAN+rVV10": -1.02, "rev-vdW-DF2": -0.77, "optB88-vdW": -0.89, "HSE06-D3(BJ)": -1.1, "ωB97M-V": -1.01, "spread": "0.33 eV (32%)"}, "the_same_with_the_product_settled_to_a_lower_form_which_the_rates_do_not_use_eV": {"r²SCAN+rVV10": -1.22, "rev-vdW-DF2": -0.93, "optB88-vdW": -1.05, "HSE06-D3(BJ)": -1.31, "ωB97M-V": -1.21, "spread": "0.38 eV (31%)"}, "desorption_barrier_of_the_by_product_eV": {"r²SCAN+rVV10": 0.36, "rev-vdW-DF2": 0.33, "optB88-vdW": 0.36, "HSE06-D3(BJ)": 0.38, "ωB97M-V": 0.28, "spread": "0.10 eV (28%)"}, "vibrations": "calculated", "log10_prefactor_per_second_at_400_C": 12.4, "notes_on_the_results": {"doubts": ["An approximate top stands in for its transition state, so its rate is rough.", "Its top is a saddle that a separate search of ours found, and wasn't converged again here."]}}, "log10_rate_of_the_fastest_reaction_per_site_per_second": {"r²SCAN+rVV10": [4.2, 4.2, 4.1], "rev-vdW-DF2": [4.2, 4.2, 4.0], "optB88-vdW": [4.2, 4.2, 4.1], "HSE06-D3(BJ)": [4.2, 4.2, 4.1], "ωB97M-V": [4.2, 4.2, 4.1], "spread": [0.0, 0.0, 0.1]}, "other_reactions": [{"equation": "MoO₂Cl₂ → MoO₂Cl* + Cl*", "doubts": ["Some of these results are doubtful; see the notes after them."], "r²SCAN+rVV10": {"reaction_energy_eV": -1.87}, "notes_on_the_results": {"doubts": ["At 400 °C its product mostly falls back.", "One of its bonds parts where no saddle was located, so its saddle is that of another stage.", "Its saddle is very loose, or another motion's."]}}, {"equation": "O–H* + MoO₂Cl₂ → O–MoOCl₂(OH)*", "doubts": ["Some of these results are doubtful; see the notes after them."], "r²SCAN+rVV10": {"reaction_energy_eV": -1.96}, "notes_on_the_results": {"doubts": ["At 400 °C its product mostly falls back.", "Its reaction energy is that of a lower form of the product, to which no way was calculated."]}}], "notes_on_the_results": {"doubts": ["D3's coefficients for Mo switch near these structures, by a step of about 0.09 eV for each such atom, so HSE06-D3(BJ)'s values are less sure."]}}}, "co_reactant_on_the_clean_surface": {"W₂N(001)": {"cell": "1.46 nm², 96 atoms before the gas, 3×3 k-points and 510 eV", "doubts": ["Some of these results are doubtful; see the notes after them."], "whole_molecule": {"held_by": "2 bonds between its H and the face's W", "shortest_distances_Å": {"its H to the face's W": 1.84}, "its_most_stretched_bond": "H–H, by 24%", "bader_charge_of_the_bound_molecule_e": -0.23, "binding_energy_eV": {"r²SCAN+rVV10": -0.83, "rev-vdW-DF2": -0.66, "optB88-vdW": -0.62, "spread": "0.21 eV (25%)"}, "vibrations": "calculated", "desorption": {"log10_prefactor_per_second_at_400_C": 15.4, "log10_rate_constant_per_second": {"r²SCAN+rVV10": [8.1, 9.8, 10.8], "rev-vdW-DF2": [9.8, 11.1, 11.9], "optB88-vdW": [10.2, 11.4, 12.1], "spread": [2.1, 1.6, 1.3]}}}, "fastest_reaction_by_r²SCAN+rVV10_at_400_C": {"equation": "H₂ → H* + H*, on the face's metal atoms", "doubts": ["Some of these results are doubtful; see the notes after them."], "sort": "scission of its H–H bond on the face's metal atoms", "lengths_at_its_top_Å": {"H–H, parting": 1.19}, "bader_charge_of_the_gas's_atoms_at_its_end_e": -0.81, "barrier_eV": {"r²SCAN+rVV10": 0.03, "rev-vdW-DF2": 0.07, "optB88-vdW": 0.07, "spread": "0.04 eV"}, "top_eV": {"r²SCAN+rVV10": -0.8, "rev-vdW-DF2": -0.59, "optB88-vdW": -0.55, "spread": "0.25 eV (31%)"}, "reaction_energy_eV": {"r²SCAN+rVV10": -1.41, "rev-vdW-DF2": -1.1, "optB88-vdW": -1.13, "spread": "0.31 eV (22%)"}, "vibrations": "calculated", "notes_on_the_results": {"doubts": ["By r²SCAN+rVV10 at 400 °C its H could return within a second, so its rate holds only if that H is carried off.", "Its reaction energy is that of a lower form of the product, to which no way was calculated."]}}, "log10_rate_of_the_fastest_reaction_per_site_per_second": {"r²SCAN+rVV10": [6.2, 6.2, 6.1], "rev-vdW-DF2": [6.2, 6.2, 6.1], "optB88-vdW": [6.2, 6.1, 6.1], "spread": [0.0, 0.1, 0.0]}, "other_reactions": [{"equation": "H₂ → H* + H*, with one H going to the face's N", "doubts": ["Some of these results are doubtful; see the notes after them."], "r²SCAN+rVV10": {"top_eV": 0.46, "reaction_energy_eV": -0.42}, "notes_on_the_results": {"doubts": ["At 400 °C its product mostly falls back.", "Its reaction energy is that of a lower form of the product, to which no way was calculated."]}}], "notes_on_the_results": {"doubts": ["The bound molecule has a bond far longer than in the gas (H–H, by 24%), so it's only loosely called whole."]}}}, "co_reactant_on_what_the_precursor_leaves_at_250_C": {"HfO₂": {"the_fragment": "It's the product of O–H* + MoO₂Cl₂ → O–MoO₂Cl* + HCl. The fragment is taken as given. By r²SCAN+rVV10 at 250 °C and 10 Pa it forms at 10^4.2 s⁻¹ for each site. That first reaction has doubts of its own. An atom that is called the face's may be the fragment's.", "cell": "1.19 nm², 108 atoms before the gas, 1×1 k-points and 540 eV", "doubts": ["Some of these results are doubtful; see the notes after them."], "whole_molecule": {"held_by": "no bond or hydrogen bond, going by distances", "shortest_distances_Å": {"its H to the face's Hf": 3.26}, "bader_charge_of_the_bound_molecule_e": 0.0, "binding_energy_eV": {"r²SCAN+rVV10": -0.11, "rev-vdW-DF2": -0.09, "optB88-vdW": -0.12, "HSE06-D3(BJ)": -0.13, "ωB97M-V": -0.13, "spread": "0.04 eV (36%)"}, "vibrations": "calculated", "desorption": {"log10_prefactor_per_second_at_400_C": 12.9, "log10_rate_constant_per_second": {"r²SCAN+rVV10": [12.9, 12.9, 12.9], "rev-vdW-DF2": ["at once", 13.1, 13.0], "optB88-vdW": [12.8, 12.9, 12.8], "HSE06-D3(BJ)": [12.7, 12.8, 12.8], "ωB97M-V": [12.7, 12.8, 12.8], "spread": [null, 0.3, 0.2]}}}, "fastest_reaction_by_r²SCAN+rVV10_at_400_C": {"equation": "MoO₂Cl* + H₂ → MoHO₂* + HCl", "sort": "transfer of its hydrogen to the fragment's Cl", "lengths_at_its_top_Å": {"H–H, parting": 0.98, "H–Cl, forming": 1.57, "Mo–H, forming": 1.86}, "barrier_eV": {"r²SCAN+rVV10": 1.25, "rev-vdW-DF2": 1.19, "optB88-vdW": 1.25, "HSE06-D3(BJ)": 1.26, "ωB97M-V": 1.45, "spread": "0.26 eV (21%)"}, "top_eV": {"r²SCAN+rVV10": 1.14, "rev-vdW-DF2": 1.1, "optB88-vdW": 1.13, "HSE06-D3(BJ)": 1.13, "ωB97M-V": 1.32, "spread": "0.22 eV (19%)"}, "reaction_energy_with_the_by_product_in_the_gas_eV": {"r²SCAN+rVV10": 1.45, "rev-vdW-DF2": 1.33, "optB88-vdW": 1.4, "HSE06-D3(BJ)": 1.32, "ωB97M-V": 1.21, "spread": "0.24 eV (17%)"}, "desorption_barrier_of_the_by_product_eV": {"r²SCAN+rVV10": 0.41, "rev-vdW-DF2": 0.37, "optB88-vdW": 0.4, "HSE06-D3(BJ)": 0.39, "ωB97M-V": 0.15, "spread": "0.26 eV (63%)"}, "vibrations": "calculated", "log10_prefactor_per_second_at_400_C": 10.5}, "log10_rate_of_the_fastest_reaction_per_site_per_second": {"r²SCAN+rVV10": [-7.9, -5.2, -3.6], "rev-vdW-DF2": [-7.3, -4.9, -3.4], "optB88-vdW": [-7.6, -5.1, -3.5], "HSE06-D3(BJ)": [-7.6, -5.1, -3.5], "ωB97M-V": [-9.5, -6.6, -4.7], "spread": [2.2, 1.7, 1.3]}, "other_reactions": [{"equation": "MoO₂Cl* + H₂ → MoHOCl(OH)*", "r²SCAN+rVV10": {"top_eV": 1.35, "reaction_energy_eV": 0.51}, "notes_on_the_results": {"doubts": ["At 400 °C its product mostly falls back."]}}], "notes_on_the_results": {"doubts": ["D3's coefficients for Mo switch near these structures, by a step of about 0.09 eV for each such atom, so HSE06-D3(BJ)'s values are less sure."]}}}, "comparison": {"about": "These are calculated steps on ideal slabs, and no forecast of whether or where a film grows, even where the methods agree. A rule that we built on such steps called 22 of 50 published cases of selective deposition rightly (44%), where always saying “no selectivity” gets 25. What follows comes from the same states as the rates above. The precursor's uptake is how often an empty site gains it for at least a second. Where the bound molecule stays that long, every collision is assumed to count, less any that a calculated saddle before that state turns back. Otherwise it's the collisions times the chance of its likeliest reaction that leaves its central atom there. It has a range where a product can fall back or carry that atom off, or where the whole molecule, if it ignored its neighbours, would fill most sites but leaves within a second, as the further step that uses that state up takes a second or no time. Where r²SCAN+rVV10 has a by-product leave within that second, its calculated exit is the further step, and gives no range.", "log10_of_the_precursor's_uptake_on_W₂N(001)_over_that_on_HfO₂": {"r²SCAN+rVV10": [0.0, 0.0, 0.0], "rev-vdW-DF2": [0.0, 0.0, 0.1], "optB88-vdW": [0.0, 0.0, 0.0], "spread": [0.0, 0.0, 0.1]}, "at_400_C": "By r²SCAN+rVV10, on W₂N(001) the precursor binds by 6.9 eV and stays, and is assumed to be taken up at every collision, which is an upper limit, as any barrier on its way in is left out. On HfO₂ the precursor is taken up by reacting (O–H* + MoO₂Cl₂ → O–MoO₂Cl* + HCl), at very roughly 10^4 s⁻¹. On HfO₂ the top is approximate, so the rate is rough. Its calculated uptake is within tenfold on the two by all 3 methods. It's over 1 s⁻¹ on both by all 3 methods."}}